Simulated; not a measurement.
{"formula": "YBiHgO4", "space_group": "C2/m", "property": "refractive index and optical absorption", "method": {"name": "r²SCAN by independent particles, moved to HSE06's gap, without excitons, local fields, phonons or spin–orbit coupling", "program": "dft", "known_error": "In our tests on 54 crystals with direct gaps over 1.2 eV, it missed the refractive index measured below the gap by 3% on average, while Abbe numbers were about a quarter too high, and absorption near the edge was often only half the measured."}, "notes": ["If p, d or f levels of Bi and Hg form a band edge, spin–orbit coupling mixes them, which can brighten a weak or forbidden transition, though not one that parity forbids, and can shrink the spread between polarisations.", "The onsets share the error of HSE06's gap. In our tests on 56 compounds of Tl, Pb or Bi, HSE06 without spin–orbit coupling missed the measured gap by 0.5 eV on average, and was usually too wide.", "Coordinates of k are in the reciprocal axes of the conventional cell.", "The remaining notes are on the crystal's structure and ground state.", "With spin–orbit coupling a gap in r²SCAN is usually too narrow, so it needn't be nearer the real one than the gap without."], "caution": "Some of these results are doubtful; see the notes after them.", "values": {"refractive_index_at_long_wavelengths": 2.26, "electronic_permittivity": 5.12, "refractive_index_at_589_nm": 2.36, "refractive_index_at_589_nm_by_polarisation": {"along b": 2.25, "nearly perpendicular to the bc plane": 2.32, "at 8° from c": 2.51}, "birefringence_at_long_wavelengths": 0.217, "birefringence_at_589_nm": 0.263, "abbe_number": 16, "onset_of_direct_absorption_at_1_per_μm_eV": 3.22, "onset_above_band_gap_eV": 0.15, "onset_of_direct_absorption_at_10_per_μm_eV": 3.85, "direct_absorption_at_589_nm_per_μm": 0, "efficiency_of_an_ideal_solar_cell_0.5_μm_thick_by_direct_absorption_percent": 2.6}, "structure": {"cell": {"a": 13.516, "b": 3.686, "c": 10.448, "beta": 122.12}, "sites": [["Y", "4i", 0.1258, 0, 0.467], ["Bi", "4i", 0.345, 0, 0.2004], ["Hg", "4i", 0.3919, 0, 0.8384], ["O", "4i", 0.0808, 0, 0.6498], ["O", "4i", 0.2667, 0, 0.3999], ["O", "4i", 0.3166, 0, 0.9575], ["O", "4i", 0.4603, 0, 0.7092]], "relaxed_in": "r²SCAN", "starting_structure": "a calculated one, made by putting other elements into a structure from the Materials Project or the Crystallography Open Database and relaxing it with the learned potential PET-OMat"}, "ground_state": {"method": "r²SCAN", "program": "dft", "energy_above_hull_meV_per_atom": 39, "magnetic_order": "none"}, "notes_on_the_results": {"notes": ["Every transition is moved up by 0.77 eV, which makes the least direct gap 3.18 eV, as in HSE06. The band gap in HSE06 is 3.07 eV, and without phonons nothing is absorbed between the two.", "The transition across r²SCAN's least direct gap, at a point near k = (0, 0.24, 0), is weak: its Kane energy 2|p|²/m is 0.17 eV, as a mean over polarisations. The first transition at that point whose mean Kane energy is 1 eV or more lies 2.26 eV higher.", "Some polarisation reaches 1 per μm at 3.18 eV, and at 3.43 eV all of them do, a spread of 0.25 eV. The first polarisation lies at 12° from c and the last nearly perpendicular to the bc plane, 86° apart.", "Up to 10 eV, the mean ε₂, smoothed by 0.1 eV, has peaks of 2.3 at 4.0 eV, 7.1 at 6.6 eV and 7.1 at 7.2 eV.", "Sunlight (AM1.5G) offers 1.5 mA/cm² above the band gap of 3.07 eV, of which a film 500 nm thick on a mirror, with no reflection at its front, absorbs 1.0 by direct transitions. With only the radiative loss of a perfect absorber with that gap, a film's efficiency would be 2.6%.", "Spin–orbit coupling, which is left out, narrows the least direct gap by 0.10 eV, and may move the onsets by as much.", "The remaining notes are on the crystal's structure and ground state.", "Without spin–orbit coupling, a wide gap in r²SCAN of an oxide of Bi is typically within about 10% of the measured edge of absorption."]}, "run_times": {"this_property": ["HSE06 single point with band energies (14 atoms, 54 k-points, bands at 8 k-points): 50 s on 16 vCPUs (Intel Xeon).", "r²SCAN single point with independent-particle optics (14 atoms, 80 k-points, 20-point k-mesh for the optics, 126 bands, k·p interpolation between the k-points): 86 s on 4 vCPUs (Intel Xeon).", "r²SCAN single point with independent-particle optics (14 atoms, 80 k-points, 1 k-point for the optics, 32 empty bands): 33 s on 4 vCPUs (Intel Xeon).", "Together these used 21 vCPU-minutes."]}}